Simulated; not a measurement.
{"formula": "Si2(CN2)N2", "space_group": "Aea2", "property": "point defect", "of": {"defect": "Ga on C's site"}, "method": {"name": "HSE06 supercell at one k-point, with the atoms relaxed from where r²SCAN left them after a search in PBEsol, and corrected for its size, with r²SCAN's changes of energy in a larger supercell of 168 atoms", "program": "VASP 6.6.1, with our DFT code for the band gap and the permittivities, and pydefect 0.10.1 for the correction", "known_error": "This sort of defect wasn't checked systematically, but donors' levels deeper than 0.1 eV were 0.3 eV from measured ones on average, and anion vacancies' 0.5 eV; it binds localised holes less deeply than our study in r²SCAN, by up to 2 eV in the widest gaps; those tests had no larger supercell and no relaxation in the hybrid. This method failed a later check on impurities of many sorts, though it would have passed without the cases in Ge. It missed 11 of 52 measured levels, and we allowed at most a fifth. With each missed one put at a band edge, it was off by 17% of the gap on average, and a guess of mid-gap by 24%. That leaves out 54 more, which it hadn't settled or hadn't been run for. Of the 33 in hosts other than Ge it missed 2, and was off by 9%, against that guess's 24%."}, "notes": ["Charges from +3 to −1 were calculated, in a supercell of 84 atoms whose images lie 10.9 Å apart. There, at one mean-value k-point, away from Γ, VASP relaxed 22 defect structures with PBEsol, and then, with r²SCAN, the best at each charge that the defect held. A relaxation stops, often at its first step in the second functional, once it is predicted to gain under 4 meV more in the first or 8 meV in the second, and that gain is counted. One that runs out of steps may have up to 50 meV left. The size correction (after Kumagai and Oba) uses a static permittivity of 4.9 to 8.8 by axis.", "No charge more negative than −1 was calculated, so any level at which this Ga takes electrons into its own s shell is missing. Each charge's spin was chosen at a k-point that splits degenerate levels, and in PBEsol unless another came close there, so a higher one may be the true one. Only the nearest neighbours are listed, so longer bonds may be left out.", "The remaining notes are on the crystal's structure and ground state.", "The gap in r²SCAN is typically 20 to 30% too narrow, by our tests."], "caution": "Some of these results are doubtful; see the notes after them.", "values": {"host_band_gap_eV": 5.79, "stable_charges": null, "transition_levels": [{"charges": "+1/0", "above_valence_band_eV": null, "below_conduction_band_eV": null}, {"charges": "0/-1", "above_valence_band_eV": 1.63, "below_conduction_band_eV": 4.16}], "capture_of_a_carrier": {"charge_before": 0, "captures": "electron", "zero_phonon_line_eV": 4.16, "relaxation_energy_eV": 0.79, "mean_phonon_energy_meV": 87, "huang_rhys_factor": 9.1, "classical_barrier_to_nonradiative_capture_eV": 3.56, "emission_peak_if_radiative_eV": 3.37, "emission_width_at_300_K_eV": 0.64}}, "structure": {"cell": {"a": 5.469, "b": 13.925, "c": 4.85}, "sites": [["Si", "8b", 0.0971, 0.2023, 0], ["C", "4a", 0, 0, 0.0489], ["N", "8b", 0.0286, 0.0856, 0.0551], ["N", "8b", 0.1257, 0.2281, 0.6543]], "relaxed_in": "r²SCAN", "starting_structure": "a calculated one from the Materials Project"}, "ground_state": {"method": "r²SCAN", "program": "our DFT code", "energy_above_hull_meV_per_atom": 85, "magnetic_order": "none"}, "notes_on_the_results": {"notes": ["VASP then relaxed the perfect cell and six of the defect's structures in HSE06, on the same lattice. The perfect cell's atoms moved by up to 0.02 Å, which gained 0.03 eV, and the defect's structures were given the same moves beforehand. The valence-band top is the perfect cell's highest level, moved by r²SCAN's step from its k-point to the true top. The gap of 5.79 eV is HSE06's by our DFT code on r²SCAN's structure, plus the 0.02 eV by which relaxing widened it at the cell's k-point.", "The study in r²SCAN has these doubts. At a charge of +2 the last hole lies on the host, is repelled by the defect, and is bound by less than the valence-band top moves from r²SCAN to HSE06, so that charge isn't counted. At a charge of +1, but for the move of the valence-band top to HSE06's, holes are bound hardly more deeply than in the perfect crystal, if at all, and may lie on the host. So that charge isn't counted. By this method a hole also traps itself in the perfect crystal, by 0.30 eV, so no more than the rest of its depth binds it to the defect. Whether a charge more positive than 0 is stable isn't known, since that turns on an energy that this method can't give. The hybrid started only from its structures, so a level beside a charge of +1 isn't settled here either.", "A charge of +2 isn't counted, since in r²SCAN the last carrier at +2 lies on the host, and is repelled by the defect.", "With r²SCAN, VASP also relaxed the states that are stable or nearly so in a larger supercell, of 168 atoms whose images lie 13.9 Å apart, and corrected them likewise. That changed their energies by −0.13 eV at +2, −0.07 eV at +1, −0.07 eV at 0 and −0.01 eV at −1. HSE06 wasn't run in that cell, and its energies at those charges are given the same changes.", "As the Fermi level rises through the gap, the defect's charge seems to go from +2 to +1, then 0, then −1. (+2/+1) isn't settled, and came out 0.51 eV above the valence-band top and 5.28 eV below the conduction-band bottom. (+1/0) isn't settled, and came out 1.10 eV above the valence-band top and 4.69 eV below the conduction-band bottom. (0/−1) lies 1.63 eV above the valence-band top and 4.16 eV below the conduction-band bottom.", "Counting from the valence-band top, the study from r²SCAN's energies, in HSE06's gap of 5.77 eV on r²SCAN's structure, has (+2/+1) at 0.37 eV; (+1/0) unsettled at 0.75 eV; (0/−1) at 2.15 eV. That study's energy at a charge of 0 isn't plain r²SCAN's, whose self-interaction tends to spread a carrier. The trapped hole's energy is taken from its orbital, as calculated in the same structure without that carrier. Not all of that study's levels are settled.", "At a charge of −1, it has 2 N at 1.68 Å, where C had 2 N at 1.20 Å, and 2 N atoms have moved 0.7 Å away from the defect's site. At a charge of 0, with one unpaired electron and 63% of the atoms' spin on one N, it has 2 N at 1.67 to 1.71 Å, where C had 2 N at 1.20 Å, and 2 N atoms have moved 0.7 to 0.8 Å away from the defect's site. At a charge of +1, with two unpaired electrons and 82% of the atoms' spin on two N, it has 3 N at 1.77 to 2.00 Å, where C had 2 N at 1.20 Å, and lies 1.0 Å off the site, and 2 N atoms have moved 0.6 to 0.8 Å off their sites. At a charge of +2, with one unpaired electron and 85% of the atoms' spin on one N, it has 4 N at 1.85 to 2.23 Å, where C had 2 N at 1.20 Å, and lies 1.8 Å off the site, and one N atom has moved 1.2 Å away from the defect's site, and two N have formed a bond of 1.57 Å.", "At a charge of +3 the run of a structure that isn't among the stable ones in r²SCAN didn't finish soundly, and is left out.", "The defect's own relaxation in HSE06 gained 0.03 eV at +2, 0.02 eV at +1, 0.03 eV at 0 and 0.01 eV at −1. With self-interaction taken out, the study in r²SCAN traps a hole 2.15 eV from the valence-band top, at a charge of 0. Methods can differ by half an eV or more on such a carrier, even on one structure.", "At a charge of 0 the defect can capture an electron from the conduction-band bottom, which frees 4.16 eV. The atoms then move, by 2.2 amu^½ Å in mass-weighted distance, and give 0.79 eV to phonons, so the emission peaks at 3.37 eV. Of that relaxation, 0.28 eV is the correction for the cell's size, mostly for the ions' polarisation beyond it. The motion and its forces are only those within the cell. By the forces that set off that motion, the phonons' mean energy is 87 meV, and so the Huang–Rhys factor is 9.1. That makes the band 0.62 eV wide at half its height in the cold, and 0.64 eV at 300 K. The two states' parabolas cross 3.6 eV up, which is the classical barrier to capture without light. Any error in HSE06's gap passes into these energies. Stiff modes rule the phonons' mean energy, so the Huang–Rhys factor is a lower bound. In our one test, HSE06 put the emission of C in GaN 0.6 eV too low.", "HSE06 often makes so wide a gap too narrow, by a few tenths of an eV or, in the widest, by over 2 eV, so levels may lie further from one edge or both than is given, and one just inside the true gap may be missed.", "This defect has no settled list of stable charges in HSE06 or DD-RSH-CAM, so the functionals aren't compared on those, or on whether it has donor or acceptor levels. The one level that can be compared is (0/−1): r²SCAN, HSE06 and DD-RSH-CAM put it 37%, 28% and 37% of the way up their gaps, and differ by 9% of the gap. Levels that aren't settled in HSE06 or DD-RSH-CAM are left out of this comparison, and the functionals may differ more on those. These results aren't independent: each hybrid starts from r²SCAN's structures and spins and tries no other charge, and r²SCAN takes HSE06's band edges.", "Across a series of dopants on C's site in this crystal, r²SCAN, HSE06 and DD-RSH-CAM only partly agree on the trend of the levels that all three give as values. Among 9 dopants, 21 pairs of those levels have the same charges and lie at least 5% of the gap apart in some functional, and all three put 16 of these pairs in the same order. That leaves out any level that one of them doesn't settle, on which they may agree less. On whether a dopant can turn positive, negative, both or neither anywhere in the gap, they agree for 4 of the 6 whose stable charges all three give."]}, "run_times": {"this_property": ["Our DFT code, r²SCAN single point (14 atoms, 75 k-points): 8 s on 4 vCPUs (AMD EPYC).", "Our DFT code, HSE06 single point with band energies (14 atoms, 36 k-points, bands at 5 k-points): 26 s on 16 vCPUs (AMD EPYC).", "Our DFT code, r²SCAN single point with band energies (14 atoms, 144 k-points, bands at 4 k-points): 12 s on 4 vCPUs (AMD EPYC).", "Our DFT code, r²SCAN DFPT Γ-point phonons, permittivity and Born charges with their ground state (14 atoms, 75 k-points, further k-points of its own for the field's response): 12 s on 16 vCPUs (AMD EPYC).", "pydefect, finite-size charge corrections, 38 runs: 2 to 5 s each on 4 vCPUs (AMD EPYC), summing to 1.7 min.", "Its runs, timed or not, include those on the perfect crystal, and the semilocal search for the defect's structures."]}}